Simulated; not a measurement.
{"formula": "C18H24Cl2N4O2", "space_group": "P-1", "property": "relaxed structure and formation energy", "method": {"name": "r²SCAN+rVV10", "program": "dft", "known_error": "On molecular and organic crystals with hydrogen in our tests, none with a Hubbard U, it put 14 formation energies 0.1 eV per atom below their measured enthalpies, and made volumes 5% too small, on average. Its competing phases and elements may have used any of our builds. Put on one zero, their energies agreed within 0.13 meV per atom in nine of ten, but about one magnetic run in fifty ended in another state."}, "notes": ["The hull is built from a list of measured and predicted phases of these elements, in the same method. Most of those were relaxed by a learned potential and then loosely by DFT, which in a few left the potential's cell as it was.", "The formation energy leaves out zero-point energy, which matters with so much hydrogen, and in our tests those of compounds rich in N–H bonds lay 0.06 to 0.19 eV per atom below their measured enthalpies.", "The cohesive energy is relative to free atoms, and not to free molecules.", "An organic compound can lie far above the hull and still keep, since its bonds change only over high barriers.", "The groups are judged by their atoms' distances, and leave out bonds to metals.", "A label such as C1 counts that element's sites, in the structure's order.", "The formation energy is relative to graphite, H₂ molecules, O₂ molecules, N₂ molecules and Cl₂ molecules.", "Our list of phases has no other structure of this formula, so none was compared.", "In a crystal of molecules, the gap in r²SCAN+rVV10 was typically 35 to 45% narrower than by G₀W₀ in our tests."], "structure": {"cell": {"a": 6.79, "b": 8.574, "c": 8.668, "alpha": 70.84, "beta": 80.13, "gamma": 70.46}, "sites": [["C", "2i", 0.0203, 0.4542, 0.0898], ["C", "2i", 0.1403, 0.263, 0.1167], ["C", "2i", 0.152, 0.1097, 0.7215], ["C", "2i", 0.1755, 0.1064, 0.5599], ["C", "2i", 0.1751, 0.1669, 0.2909], ["C", "2i", 0.2383, 0.9544, 0.837], ["C", "2i", 0.2814, 0.9543, 0.5163], ["C", "2i", 0.3426, 0.8015, 0.7934], ["C", "2i", 0.3666, 0.7985, 0.6323], ["H", "2i", 0.0099, 0.3567, 0.4125], ["H", "2i", 0.0548, 0.2009, 0.0711], ["H", "2i", 0.0701, 0.2278, 0.7539], ["H", "2i", 0.1106, 0.516, 0.1313], ["H", "2i", 0.1296, 0.532, 0.8373], ["H", "2i", 0.2264, 0.9481, 0.9651], ["H", "2i", 0.271, 0.5443, 0.4423], ["H", "2i", 0.2929, 0.2477, 0.0466], ["H", "2i", 0.3198, 0.4339, 0.6213], ["H", "2i", 0.3364, 0.9102, 0.2817], ["H", "2i", 0.4056, 0.6831, 0.8888], ["H", "2i", 0.4483, 0.6807, 0.5993], ["O", "2i", 0.2076, 0.4854, 0.5458], ["N", "2i", 0.1123, 0.2342, 0.4162], ["N", "2i", 0.2781, 0.9984, 0.3482], ["Cl", "2i", 0.4253, 0.6732, 0.2214]], "relaxed_in": "r²SCAN+rVV10", "before_relaxation": {"source": "a measured one from the Crystallography Open Database", "space_group": "P-1", "cell": {"a": 6.967, "b": 8.657, "c": 8.804, "alpha": 69.34, "beta": 79.17, "gamma": 69.89}, "sites": [["C", "2i", 0.0206, 0.4545, 0.0898], ["C", "2i", 0.1402, 0.2633, 0.1205], ["C", "2i", 0.1505, 0.1058, 0.7222], ["C", "2i", 0.1757, 0.1035, 0.5625], ["C", "2i", 0.1759, 0.1663, 0.295], ["C", "2i", 0.2379, 0.9511, 0.8383], ["C", "2i", 0.2823, 0.9531, 0.5209], ["C", "2i", 0.3442, 0.7992, 0.797], ["C", "2i", 0.3685, 0.7967, 0.6381], ["H", "2i", 0.0399, 0.3407, 0.409], ["H", "2i", 0.064, 0.2088, 0.0813], ["H", "2i", 0.0772, 0.2082, 0.7501], ["H", "2i", 0.0996, 0.5116, 0.1228], ["H", "2i", 0.1114, 0.5347, 0.843], ["H", "2i", 0.2258, 0.9475, 0.9488], ["H", "2i", 0.2713, 0.5503, 0.4408], ["H", "2i", 0.2742, 0.2537, 0.0563], ["H", "2i", 0.3115, 0.4316, 0.6204], ["H", "2i", 0.3356, 0.9281, 0.2949], ["H", "2i", 0.4009, 0.6953, 0.8804], ["H", "2i", 0.4401, 0.694, 0.6103], ["O", "2i", 0.2083, 0.4885, 0.5424], ["N", "2i", 0.1116, 0.2324, 0.418], ["N", "2i", 0.2789, 0.9987, 0.3534], ["Cl", "2i", 0.4324, 0.6821, 0.2229]]}}, "values": {"formation_energy_eV_per_atom": -0.276, "energy_above_hull_meV_per_atom": 121, "cohesive_energy_eV_per_atom": 4.72, "band_gap_eV": 3.86, "gap_is_direct": true, "least_direct_gap_eV": 3.86, "density_g_per_cm3": 1.48, "volume_Å3_per_atom": 8.96, "magnetic_order": "none", "covalent_groups_of_non_metals_per_formula_unit": {"C18H20N4": 1, "H2O": 2}, "dimensions_of_bonding": 0, "is_polar": false, "nearest_neighbours_Å": {"H–O": 0.98, "H–N": 1.03, "C–H": 1.08, "C–N": 1.33, "H–Cl": 2.13}, "neighbours": {"C1 and C2": "2 H at 1.09 to 1.10 Å (106 to 108° apart) and 2 C at 1.48 to 1.52 Å (C–C–C 111 to 113°)", "C3, C6, C8 and C9": "1 H at 1.08 Å and 2 C at 1.39 to 1.41 Å (C–C–C 116 to 122°)", "C4 and C7": "1 N at 1.38 Å and 2 C at 1.39 to 1.40 Å", "C5": "2 N at 1.33 and 1.34 Å (109° apart) and 1 C at 1.48 Å", "H1": "1 N at 1.04 Å, facing 1 O at 1.72 Å (N–H···O 160°)", "H2, H3, H4, H5, H6, H8, H11 and H12": "1 C at 1.08 to 1.10 Å", "H7 and H9": "1 O at 0.98 Å, facing 1 Cl at 2.15 to 2.16 Å (O–H···Cl 177°)", "H10": "1 N at 1.03 Å, facing 1 Cl at 2.13 Å (N–H···Cl 160°)", "O": "2 H at 0.98 Å (105° apart)", "N1 and N2": "1 H at 1.03 to 1.04 Å and 2 C at 1.33 to 1.38 Å (C–N–C 109°)", "Cl": "3 H (1 at 2.13, 1 at 2.15 and 1 at 2.16 Å)"}, "lowest_mixture_of_other_formulas": [{"formula": "C", "share_of_atoms": 0.33}, {"formula": "NH3·H2O", "space_group": "Pbca", "share_of_atoms": 0.28, "formation_energy_eV_per_atom": -0.675}, {"formula": "NH4Cl", "space_group": "P-43m", "share_of_atoms": 0.24, "formation_energy_eV_per_atom": -0.706, "structure_is_from": "the Materials Project"}, {"formula": "CH4", "space_group": "I-43m", "share_of_atoms": 0.15, "formation_energy_eV_per_atom": -0.258, "structure_is_from": "the Materials Project"}], "energy_above_that_mixture_meV_per_atom": 121}, "measured": ["Measured at 100 K: a = 6.967 Å, b = 8.657 Å, c = 8.804 Å, α = 69.34°, β = 79.17° and γ = 69.89° (Acta Crystallographica E, 2006; COD 2208611). The relaxed volume is 3.7% smaller. In the measured cell, the relaxed fractional coordinates put every atom but H within 0.11 Å of its measured place, and every H within 0.23 Å. A measured place of H is often rough, above all where it was found with X-rays, which hardly see H and put it too near the atom that it is bonded to."], "notes_on_the_results": {"notes": ["DFT reaches this structure both by itself and after a learned potential has taken the relaxation's first steps. No distortion of lower symmetry was looked for, except any that an order of spins or orbitals brings, so the crystal may be unstable against one.", "The strongest bonds, judged by their lengths, form separate C₁₈H₂₀N₄ and H₂O groups and single Cl atoms, and the shortest contact between those is H–O at 1.72 Å. Between atoms other than H it is O–N at 2.72 Å.", "No moments survive from a start with parallel spins.", "The band gap is direct, at the zone-boundary point k = (0.5, 0, 0.5). Here k is in the reciprocal axes of the conventional cell."]}, "run_times": {"relaxation_and_ground_state": ["The learned potential PET-MAD, first guess at the structure, which DFT may not use (50 atoms): 2.2 min on 4 vCPUs (AMD EPYC).", "r²SCAN+rVV10 single point, 2 runs (50 atoms, 24 k-points, spin-polarised): 9 to 11 s each on 16 vCPUs (AMD EPYC).", "r²SCAN+rVV10 relaxation, 5 runs (50 atoms): from 10 s (24 k-points, 2 steps) to 32 s (24 k-points, 14 steps) on 16 vCPUs (AMD EPYC), summing to 92 s.", "r²SCAN+rVV10 single point with band energies, 2 runs (50 atoms, 24 k-points): 13 s (bands at 38 k-points) and 18 s (bands at 106 k-points) on 16 vCPUs (AMD EPYC).", "Together these used 47 vCPU-minutes."]}}